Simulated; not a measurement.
{"formula": "Cs3La2CeTe6", "space_group": "C2/m", "property": "magnetic ordering temperature, exchange couplings and magnons", "method": {"name": "r²SCAN+rVV10 fit to collinear orders' energies, with a classical Monte Carlo", "program": "The DFT code and UppASD 6.0.2", "known_error": "Our tests had too few crystals with such spins to give its error."}, "notes": ["These values belong to the calculated collinear order, which may well not be the real one, and another order would have others.", "The couplings are from the energies of collinear orders, with the relaxed crystal held. 10 runs were made, in cells of up to 24 atoms. The k-meshes have 12 points.", "The Curie–Weiss temperature is much rougher than an ordering temperature, and can have the wrong sign where couplings compete.", "With the same couplings, quantum spins S would have mean-field and Curie–Weiss temperatures (S + 1)/S times as large as these classical ones.", "The remaining notes are on the crystal's structure and ground state.", "r²SCAN leaves the 4f electron of trivalent Ce at the Fermi level, which can make an insulator a metal. A partly filled 4f shell has several states in r²SCAN, and a calculation can end in one that is up to 0.1 eV per atom above the lowest.", "r²SCAN+rVV10 can choose the wrong magnetic order, or give one to a crystal that really has none."], "caution": "Some of these results are doubtful; see the notes after them.", "values": {"curie_temperature_K": null}, "structure": {"cell": {"a": 8.167, "b": 14.145, "c": 9.261, "beta": 107.1}, "sites": [["Cs", "2a", 0, 0, 0], ["Cs", "4g", 0, 0.3326, 0], ["La", "4h", 0, 0.1666, 0.5], ["Ce", "2d", 0, 0.5, 0.5], ["Te", "4i", 0.2351, 0, 0.6983], ["Te", "8j", 0.2315, 0.3345, 0.6979]], "relaxed_in": "r²SCAN+rVV10", "starting_structure": "a calculated one from the Alexandria database"}, "ground_state": {"method": "r²SCAN+rVV10", "program": "dft", "energy_above_hull_meV_per_atom": 0, "magnetic_order": "ferromagnetic", "kind_of_order_is_decided_in_this_method": false}, "notes_on_the_results": {"notes": ["Those differ slightly, which adds to the error of any difference between the runs, and can by itself fail a check.", "The fit is too poor for any of the figures below to be given as a value. Such a misfit comes from couplings of more than two spins, from orbitals that are filled differently in different orders, or from longer couplings than could be fitted.", "They are fitted to E = −Σ J e·e over pairs of unit vectors, so a positive J favours parallel spins. There are 3 couplings, out to 9.3 Å, which take in those of longer bonds. Of the couplings, 1 is too small to tell from none, and taken as none. The fit misses the energies by 0.00 meV per spin, where those energies span 0.06 meV per spin. The spins are Ce 1.0 μB, by the orders' net moments. Spin–orbit coupling is left out, and the functional describes the f moments of Ce badly, so what follows may be far from the truth.", "The chief couplings in meV, each with the first atom's number of such neighbours: Ce–Ce +0.01 (6 at 8.17 Å).", "All of one atom's couplings add up to: Ce +0.07 meV.", "In the model this order is stable against every small turn, so no spiral, canting or other order lies lower.", "In a classical Monte Carlo (UppASD) it orders at 0.14 K, against 0.29 K in mean field. In one direction its order has next to no stiffness, since its layers or chains are hardly coupled or since couplings cancel, and a lone layer or chain of such spins never quite orders. So the Monte Carlo's figure is only an estimate: the temperature at which the order spreads across the finite sample that was simulated, or across one of its layers. Whether and where the real crystal orders would depend on its anisotropy and on quantum fluctuations, which are left out. The Curie–Weiss temperature is +0.29 K for these classical spins.", "Magnons, by UppASD's linear spin-wave theory without anisotropy: their band is 0.22 meV wide, and the long waves depend too much on distant couplings to be settled.", "The remaining notes are on the crystal's structure and ground state.", "The magnetic order is undecided, since the lowest states are too close to rank with confidence. The spins lie 8.2 Å or more apart and hardly couple, so they would be paramagnetic at all but the lowest temperatures.", "Beside the open 4f shell of trivalent Ce, the gap in r²SCAN+rVV10 usually opens at the 4f levels, and one of this size was typically a third of HSE06's in our tests."]}, "run_times": {"this_property": ["r²SCAN+rVV10 single point, 4 runs (24 atoms, 12 k-points, spin-polarised): 11 to 48 s each on 16 vCPUs, summing to 2.1 min.", "r²SCAN+rVV10 single point, 6 runs (24 atoms, 12 k-points, spin-polarised): 59 s to 2.2 min each on 16 vCPUs (Intel Xeon), summing to 8.3 min.", "UppASD, classical Heisenberg Monte Carlo temperature scan with the model's ground state and spin waves (1 spin and 3 couplings per cell, supercells of some thousands of spins): 18 s on 16 vCPUs (AMD EPYC).", "Together these used 2.9 vCPU-hours."]}}